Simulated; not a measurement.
{"property": "segregation of a dopant, solute or vacancy to a planar fault", "host": "Ir", "host_structure": "fcc", "fault": "coherent twin boundary on (1 1 1)", "guest": "Pd on a site of Ir", "series": ["Guests on sites of Ir at the coherent twin boundary on (1 1 1) in fcc Ir"], "definition": "A segregation energy is that of the cell with the guest at a site, less that with it at the reference, 8.9 Å from the fault's middle. A negative one means that the fault binds the guest.", "method": "r²SCAN, with plane waves and PAW, in a fixed periodic cell of 192 sites, in which the faults lie 18 Å apart and the guest 9.4 Å from its images. The learned potential PET-MAD, which knows no charge, relaxed 15 starts, with the guest or its neighbours pushed off each site. r²SCAN relaxed every atom, from each ideal site, keeping each start's symmetry. The plane waves faded out smoothly about a cutoff of 570 eV, with Gaussian smearing of 0.2 eV, and energies are taken to zero width. It was relaxed on 4×4×1 k-points, and its energy is on 7×7×2. The DFT code's search for lower electronic states ran on each final structure, on the coarser mesh, and included magnetic ones. PBEsol and RPBE repeated the main sites as single points on r²SCAN's structures, at 360 and 360 eV. The structures were scaled by 0.996 for PBEsol and 1.011 for RPBE, which brings the pure host to that functional's own volume. There is no spin–orbit coupling, and no vibration or temperature. Neighbours are listed out to 3.32 Å, or to 1.22 times the nearest one's distance if that is more.", "known_errors": "No segregation energy has been checked directly. The changes that they imply in an intrinsic fault's energy missed their check against four measured alloys of Cu and Ag, with 5 to 10% of solute: all fell, as measured, but the median error was 75% (8 mJ/m²), and the three of Cu fell too far. Wider or longer cells, or denser k-meshes, moved the energies of ten substitutional solutes in nonmagnetic elemental metals by 0.005 eV (5%) on average, and at most by 0.02. Larger cells weren't tried in compounds. A search with three times the starts and no symmetry changed one of 13 cases drawn at random, none of them an interstitial, by over 0.01 eV. That was Ni in TiN, by 0.06, which can leave its site in several directions. A metal's expansion is an estimate, corrected by the finer mesh's stress and a guessed stiffness, and can differ by 0.05 Å from its relaxed structure's.", "segregation_energy_on_the_site_nearest_the_fault's_middle_eV": {"r2SCAN": -0.102, "PBEsol": -0.095, "RPBE": -0.09}, "agreement": "The methods agree on the sign. They span 0.012, or 13% of their mean size.", "sites": [{"height_ang": 0.0, "segregation_energy_eV": {"r2SCAN": -0.102, "PBEsol": -0.095, "RPBE": -0.09}, "r2SCAN": {"without_the_guest": {"stacking": "hexagonal", "neighbours_ang": "6 Ir at 2.719, 6 Ir at 2.727", "bader_charge_e": -0.02}, "neighbours_ang": "6 Ir at 2.737, 6 Ir at 2.749", "move_off_the_site_ang": 0.0, "bader_charge_e": 0.03, "segregation_on_the_coarser_mesh_eV": -0.098}}, {"height_ang": -2.23, "segregation_energy_eV": {"r2SCAN": -0.006, "PBEsol": -0.002, "RPBE": -0.002}, "r2SCAN": {"without_the_guest": {"stacking": "cubic", "neighbours_ang": "3 Ir at 2.710, 6 Ir at 2.719, 3 Ir at 2.727", "bader_charge_e": 0.01}, "neighbours_ang": "3 Ir at 2.729, 6 Ir at 2.736, 3 Ir at 2.753", "move_off_the_site_ang": 0.01, "bader_charge_e": 0.06, "segregation_on_the_coarser_mesh_eV": -0.018}}, {"height_ang": -4.44, "segregation_energy_eV": {"r2SCAN": 0.038}, "r2SCAN": {"without_the_guest": {"stacking": "cubic", "neighbours_ang": "3 Ir at 2.710, 9 Ir at 2.720", "bader_charge_e": 0.0}, "neighbours_ang": "9 Ir at 2.736, 3 Ir at 2.742", "move_off_the_site_ang": 0.0, "bader_charge_e": 0.05, "segregation_on_the_coarser_mesh_eV": 0.036}}, {"height_ang": -6.66, "segregation_energy_eV": {"r2SCAN": -0.004}, "r2SCAN": {"without_the_guest": {"stacking": "cubic", "neighbours_ang": "12 Ir at 2.720", "bader_charge_e": 0.0}, "neighbours_ang": "6 Ir at 2.737, 6 Ir at 2.744", "move_off_the_site_ang": 0.0, "bader_charge_e": 0.05, "segregation_on_the_coarser_mesh_eV": -0.007}}, {"height_ang": -8.88, "role": "the reference", "stands_at_eV": 0.0, "r2SCAN": {"without_the_guest": {"stacking": "cubic", "neighbours_ang": "12 Ir at 2.719", "bader_charge_e": 0.0}, "neighbours_ang": "6 Ir at 2.737, 6 Ir at 2.742", "move_off_the_site_ang": 0.0, "bader_charge_e": 0.05}}], "change_in_the_fault's_energy_for_each_percent_of_those_sites_mJ_per_m2": {"about": "It's an estimate for dilute guests spread at random, with no segregation. One part sums the energies on the 5 atomic planes of Ir nearest the fault, and is uncertain by about 0.6, from the reference alone. The other is from the fault's own stress, as each per cent changes the lattice by +0.012%, taken as alike along all axes.", "r2SCAN": -1.0, "its_parts": {"from_the_sites": -0.9, "from_the_lattice": -0.1}}, "relaxation_volume_at_the_reference_from_the_cell's_pressure_r2SCAN_ang3": 0.5, "clean_fault_r2SCAN": {"energy_mJ_per_m2": 203, "expansion_along_the_normal_ang": 0.0, "volume_for_each_site_ang3": 14.22}, "perfect_crystal_r2SCAN": {"space_group": "Fm-3m (225)", "unstrained_cell_to_which_the_indices_refer": {"a_ang": 3.845, "b_ang": 3.845, "c_ang": 3.845, "alpha": 90.0, "beta": 90.0, "gamma": 90.0}, "bulk_modulus_at_fixed_shape_and_sites_GPa": 377}, "structures_r2SCAN": {"about": "The atoms are those nearest the guest, in Å from it, with z along the fault's normal.", "cell_ang": [[8.157, -4.709, 0.0], [0.0, 9.419, 0.0], [0.0, 0.0, 35.528]], "at_a_height_of_0.0_ang": ["Pd 0.000 0.000 0.000", "Ir 1.367 2.372 0.000", "Ir 2.737 -0.003 0.000", "Ir -1.371 -2.369 0.000", "Ir 1.371 -2.369 0.000", "Ir -2.737 -0.003 0.000", "Ir -1.367 2.372 0.000", "Ir -1.370 0.791 -2.248", "Ir -1.370 0.791 2.248", "Ir 0.000 -1.582 -2.248", "Ir 0.000 -1.582 2.248", "Ir 1.370 0.791 -2.248", "Ir 1.370 0.791 2.248", "Ir -2.710 -1.564 -2.223", "Ir -2.710 -1.564 2.223", "Ir 2.710 -1.564 -2.223", "Ir 2.710 -1.564 2.223", "Ir 0.000 3.129 -2.223", "Ir 0.000 3.129 2.223", "Ir -4.077 -2.354 0.000", "Ir 0.000 4.708 0.000", "Ir 4.077 -2.354 0.000", "Ir -1.360 -0.785 -4.441", "Ir -1.360 -0.785 4.441", "Ir 0.000 1.570 -4.441", "Ir 0.000 1.570 4.441", "Ir 1.360 -0.785 -4.441", "Ir 1.360 -0.785 4.441", "Ir -2.720 3.139 -2.231", "Ir -2.720 3.139 2.231"], "at_the_reference": ["Pd 0.000 0.000 0.000", "Ir 1.369 2.371 0.000", "Ir 2.737 0.000 0.000", "Ir -1.369 -2.371 0.000", "Ir 1.369 -2.371 0.000", "Ir -2.737 0.000 0.000", "Ir -1.369 2.371 0.000", "Ir 1.370 0.791 -2.240", "Ir -1.370 -0.791 2.240", "Ir 1.370 -0.791 2.240", "Ir 0.000 -1.582 -2.240", "Ir 0.000 1.582 2.240", "Ir -1.370 0.791 -2.240", "Ir 2.711 1.565 2.215", "Ir -2.711 -1.565 -2.215", "Ir 0.000 -3.130 2.215", "Ir 2.711 -1.565 -2.215", "Ir -2.711 1.565 2.215", "Ir 0.000 3.130 -2.215", "Ir 4.078 2.355 0.000", "Ir 0.000 4.709 0.000", "Ir 4.078 -2.355 0.000", "Ir 2.721 -3.139 2.222", "Ir 1.358 -3.926 -2.222", "Ir -1.358 3.926 2.222", "Ir -2.721 3.139 -2.222", "Ir 1.360 0.785 4.447", "Ir -1.360 -0.785 -4.447", "Ir 0.000 -1.570 4.447", "Ir 1.360 -0.785 -4.447"]}, "run_times": ["r²SCAN relaxation of the perfect crystal, in the DFT code (1 atoms): 14 s on 8 vCPUs (AMD EPYC).", "r²SCAN relaxation of a fault, with single points of it and of the perfect crystal, in the DFT code, in which at least one calculation stopped for want of memory (16 atoms): 831 s on 16 vCPUs (AMD EPYC).", "a search of a guest's sites and forms on the learned potential PET-MAD (192 atoms): 63 s on 16 vCPUs (AMD EPYC).", "r²SCAN runs of the wide cell without a guest, in the DFT code (192 atoms): 156 s on 16 vCPUs (AMD EPYC).", "r²SCAN runs of the wide cell without a guest, in the DFT code (192 atoms): 569 s on 32 vCPUs (AMD EPYC).", "r²SCAN relaxation and single point of a guest at one site, in the DFT code, 5 runs (192 atoms): 2,490 to 7,169 s each on 32 vCPUs (AMD EPYC, Intel Xeon).", "PBEsol search for the perfect crystal's volume, in the DFT code (1 atoms): 5 s on 8 vCPUs (AMD EPYC).", "PBEsol single points on r²SCAN's structures, in the DFT code, 3 runs (192 atoms): 691 to 1,359 s each on 16 vCPUs (AMD EPYC).", "RPBE search for the perfect crystal's volume, in the DFT code (1 atoms): 4 s on 8 vCPUs (AMD EPYC).", "RPBE single points on r²SCAN's structures, in the DFT code, 3 runs (192 atoms): 1,080 to 1,546 s each on 16 vCPUs (AMD EPYC)."]}